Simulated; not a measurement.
{"formula": "SrPd4Pt2", "space_group": "I4/mmm", "property": "plasma frequency and Fermi velocity", "method": {"name": "r²SCAN", "program": "The DFT code and BoltzTraP2 26.3.1", "known_error": "In our tests on 28 metals, its plasma frequencies missed the measured ones by 13% in the median and were mostly too high, most of all in the magnets Fe and FeSn, at 1.7 and 2.6 times the measured."}, "notes": ["BoltzTraP2 interpolated the bands from 2728 irreducible k-points. The sums over the Fermi surface are at 300 K, without spin–orbit coupling. The plasma frequency is Drude's, unscreened. All electrons are taken to have one mean free path λ, which isn't calculated. Correlations that make electrons heavier are left out."], "values": {"plasma_frequency_eV": 4.67, "rms_fermi_velocity_1e5_m_per_s": 3.66, "resistivity_times_mean_free_path_1e-16_ohm_m2": 10.0, "lowest_plasma_frequency_eV": 4.27, "highest_plasma_frequency_eV": 5.39, "resistivity_times_mean_free_path_along_best_axis_1e-16_ohm_m2": 8.84, "resistivity_times_mean_free_path_along_worst_axis_1e-16_ohm_m2": 10.7}, "structure": {"cell": {"a": 6.779, "c": 5.313}, "sites": [["Sr", "2a", 0, 0, 0], ["Pd", "8h", 0.2989, 0.2989, 0], ["Pt", "4d", 0, 0.5, 0.25]], "relaxed_in": "r²SCAN", "starting_structure": "a calculated one from the Alexandria database"}, "ground_state": {"method": "r²SCAN", "program": "dft", "energy_above_hull_meV_per_atom": 71, "magnetic_order": "none"}, "notes_on_the_results": {"notes": ["The plasma frequency is 4.27 eV in the ab plane and 5.39 along c, with a root mean square of 4.67. On their own k-mesh, these sums have 1.09 states per eV and atom at the Fermi level.", "The resistivity times λ is 10.7 × 10⁻¹⁶ Ω m² in the ab plane and 8.84 along c, with a harmonic mean of 10.0."]}, "run_times": {"this_property": ["r²SCAN single point with band energies, 2 runs (7 atoms, 360 k-points): 13 s (bands at 75 k-points) and 16 s (bands at 196 k-points) on 4 vCPUs (AMD EPYC).", "r²SCAN single point with band energies, 9 runs (7 atoms, 360 k-points): from 9 s to 17 s (both of those: bands at 909 k-points) on 16 vCPUs, summing to 1.8 min.", "BoltzTraP2, band interpolation and Boltzmann transport, 5 runs (7 atoms, 8 bands): from 6 s (75 irreducible k-points) to 57 s (2,728 irreducible k-points) on 4 vCPUs (Intel Xeon), summing to 91 s.", "Together these used 37 vCPU-minutes."]}}